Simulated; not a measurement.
{"material": "amorphous Mg₀.₇Si₀.₃O₀.₉₅N₀.₂₄ on InAlAs₂", "family": "amorphous insulators on silicon, germanium and other cubic channels", "design": {"channel": "InAlAs2", "host": "Mg", "guest": "Si", "share": 0.3, "nitrogen": 0.2}, "what": "one periodic stack of amorphous Mg₀.₇Si₀.₃O₀.₉₅N₀.₂₄ and InAlAs₂(001), with two interfaces", "formula": "Al24In24Mg58As40N22O87Si25", "method": "A stack is periodic, with two abrupt interfaces on InAlAs₂(001), and has no native oxide, interlayer, hydrogen or fixed charge. Both of the channel's faces end in Al and In. The insulator has just enough extra anions to take the electrons of the faces' cut bonds. The channel is an unstrained, ordered cell of eight atoms, and not a random alloy. The insulator was melted and quenched between the faces by the learned potential PET-MAD, with every mass set to 25 u, under restraints that keep the channel whole, its back bonds free of anions, the anions apart and the film unpolarised. Then r²SCAN relaxed it for up to about eight steps at one k-point, with the channel's inner planes held, and lined up the two sides by the potentials at their atoms. The insulator's edges are medians over 6 cells of the glass alone, which PET-MAD quenched and r²SCAN relaxed. They are from PBE0 with 1/ε∞ of exact exchange, in one snapshot of PET-MAD's zero-point and 300 K vibrations. The channel's edges are HSE06's at r²SCAN's lattice, with the valence edge raised as spin–orbit coupling raises r²SCAN's. The code is our DFT code, but for the channel's lattice and spin–orbit shift and the glass's ε∞, which are VASP's.", "check_against_measurements": {"summary": "This method failed its check, against internal photoemission from one group on 12 channels and photoemission from seven groups on silicon. Between channels, a change in the insulator's conduction edge over the channel's valence edge was 0.68 eV off (root mean square), where 0.5 was allowed and predicting no change gives 0.70. A change of insulator was 0.69 eV off for electrons, against 0.64, and 0.87 for holes, against 0.92. Without silica, both were about twice as far off as predicting no change. Against internal photoemission, the conduction edges of insulators other than silica lay 0.5 eV too low on silicon, on average, and 0.5 eV too high on germanium. Barriers for holes were 0.7 eV too high on average, and Al₂O₃'s and HfO₂'s on silicon 0.9 to 2.3 eV too high. Nine of the alloy channels weren't compared, SiGe among them. The channel's gap, which the barrier for electrons subtracts, is unchecked, as are the density, the permittivity and the bonds.", "properties": {}}, "caveats": ["The potential feels no long-range field, and it sets where the ions near the interface end up, and so the interface's dipole. Melting eight pairs again in r²SCAN moved their mean barriers by up to 0.7 eV, and the standard errors leave that out.", "A stack has a gap if r²SCAN gives it over 0.3 eV at its one k-point. The others are averaged in, and the mean is unsound if they are the majority.", "By our own rule, a cell is partly crystallised if its cations' strongest Bragg peak is over half a perfect crystal's. Glassy ones have 0.15 to 0.4 of it, and some lie between.", "The hybrid's gaps of these glasses can miss those of real films by about 2 eV either way. Silica's is 9.9 eV against a measured 8.9 (Afanas'ev and Stesmans, 2000)."], "this_stack": {"electron_barrier_ev": 1.432, "hole_barrier_ev": 2.584, "r2scan_gap_at_one_k_point_ev": 1.622}, "mean_of_all_stacks": {"electron_barrier_ev": 1.688, "hole_barrier_ev": 2.33, "percent_with_a_gap": 90.0}, "partly_crystallised": false, "strongest_bragg_peak_of_the_cations": 0.162, "mean_atom_of_the_channel_faces": {"bonds_to_insulator_anions": 2.0, "bonds_to_insulator_cations": 0.625, "bonds_along_the_face": 0.0, "share_with_under_four_bonds": 0.062}, "largest_force_left_ev_angstrom": 0.082, "quench_ps": 13.8, "structure_from_learned_potential": {"lattice_angstrom": [[11.771, 0.0, 0.0], [0.0, 11.771, 0.0], [0.0, 0.0, 33.357]], "sites_fractional": [["Al", 0.9911, 0.967, 0.4409], ["In", 0.3225, 0.2934, 0.4571], ["Al", 0.0482, 0.4902, 0.4475], ["In", 0.2338, 0.7161, 0.4318], ["Al", 0.526, 0.9868, 0.4421], ["In", 0.7426, 0.2751, 0.4362], ["Al", 0.5113, 0.52, 0.4391], ["In", 0.7506, 0.7435, 0.439], ["As", 0.1399, 0.3575, 0.4008], ["As", 0.4058, 0.1331, 0.4051], ["As", 0.121, 0.8737, 0.3954], ["As", 0.3938, 0.6263, 0.3907], ["As", 0.6083, 0.3871, 0.392], ["As", 0.894, 0.1361, 0.4014], ["As", 0.6298, 0.8748, 0.3925], ["As", 0.9032, 0.6145, 0.4035], ["Al", 0.0096, 0.2543, 0.3548], ["In", 0.2623, 0.0126, 0.3559], ["Al", 0.998, 0.7464, 0.3537], ["In", 0.2487, 0.495, 0.3529], ["Al", 0.5005, 0.2498, 0.3523], ["In", 0.7624, 0.0119, 0.3531], ["Al", 0.5052, 0.7561, 0.351], ["In", 0.7607, 0.5093, 0.3533], ["As", 0.1142, 0.125, 0.3088], ["As", 0.3858, 0.375, 0.3088], ["As", 0.1142, 0.625, 0.3088], ["As", 0.3858, 0.875, 0.3088], ["As", 0.6142, 0.125, 0.3088], ["As", 0.8858, 0.375, 0.3088], ["As", 0.6142, 0.625, 0.3088], ["As", 0.8858, 0.875, 0.3088], ["Al", 0.0, 0.0, 0.2647], ["In", 0.25, 0.25, 0.2647], ["Al", 0.0, 0.5, 0.2647], ["In", 0.25, 0.75, 0.2647], ["Al", 0.5, 0.0, 0.2647], ["In", 0.75, 0.25, 0.2647], ["Al", 0.5, 0.5, 0.2647], ["In", 0.75, 0.75, 0.2647], ["As", 0.1142, 0.375, 0.2205], ["As", 0.3858, 0.125, 0.2205], ["As", 0.1142, 0.875, 0.2205], ["As", 0.3858, 0.625, 0.2205], ["As", 0.6142, 0.375, 0.2205], ["As", 0.8858, 0.125, 0.2205], ["As", 0.6142, 0.875, 0.2205], ["As", 0.8858, 0.625, 0.2205], ["Al", 0.0, 0.25, 0.1764], ["In", 0.25, 0.0, 0.1764], ["Al", 0.0, 0.75, 0.1764], ["In", 0.25, 0.5, 0.1764], ["Al", 0.5, 0.25, 0.1764], ["In", 0.75, 0.0, 0.1764], ["Al", 0.5, 0.75, 0.1764], ["In", 0.75, 0.5, 0.1764], ["As", 0.1142, 0.125, 0.1323], ["As", 0.3858, 0.375, 0.1323], ["As", 0.1142, 0.625, 0.1323], ["As", 0.3858, 0.875, 0.1323], ["As", 0.6142, 0.125, 0.1323], ["As", 0.8858, 0.375, 0.1323], ["As", 0.6142, 0.625, 0.1323], ["As", 0.8858, 0.875, 0.1323], ["Al", 0.9932, 0.0079, 0.089], ["In", 0.2438, 0.2604, 0.0872], ["Al", 0.0046, 0.4963, 0.0894], ["In", 0.258, 0.7417, 0.0851], ["Al", 0.5015, 0.9976, 0.0911], ["In", 0.7518, 0.2513, 0.088], ["Al", 0.4997, 0.5001, 0.0859], ["In", 0.7471, 0.7512, 0.0862], ["As", 0.1366, 0.4116, 0.0422], ["As", 0.3907, 0.1265, 0.0496], ["As", 0.1009, 0.8744, 0.0486], ["As", 0.4075, 0.6306, 0.0366], ["As", 0.6008, 0.3593, 0.0408], ["As", 0.9059, 0.1473, 0.0401], ["As", 0.6206, 0.8941, 0.0452], ["As", 0.8883, 0.6131, 0.0441], ["Al", 0.0519, 0.2696, 0.9996], ["In", 0.2545, 0.9926, 0.0129], ["Al", 0.0156, 0.7363, 0.0018], ["In", 0.2713, 0.5485, 0.9799], ["Al", 0.5037, 0.2079, 0.9941], ["In", 0.7269, 0.06, 0.0058], ["Al", 0.4878, 0.8098, 0.996], ["In", 0.7721, 0.4539, 0.0076], ["Mg", 0.0763, 0.4768, 0.817], ["Mg", 0.0222, 0.6032, 0.5816], ["Mg", 0.2697, 0.0354, 0.7712], ["Mg", 0.8045, 0.5346, 0.5918], ["O", 0.0752, 0.6977, 0.6353], ["Mg", 0.6128, 0.6681, 0.5114], ["N", 0.2125, 0.8967, 0.6438], ["Mg", 0.7269, 0.7347, 0.8613], ["Si", 0.6166, 0.3384, 0.827], ["Mg", 0.2451, 0.7922, 0.9524], ["N", 0.8897, 0.659, 0.7102], ["Si", 0.0904, 0.3998, 0.9184], ["Mg", 0.1368, 0.1921, 0.5871], ["O", 0.8262, 0.1625, 0.9161], ["Mg", 0.2628, 0.5367, 0.5908], ["O", 0.3795, 0.7962, 0.859], ["Mg", 0.8873, 0.307, 0.5128], ["N", 0.7504, 0.6754, 0.7807], ["O", 0.0371, 0.0728, 0.5614], ["Mg", 0.5927, 0.4236, 0.6723], ["Mg", 0.0856, 0.7363, 0.8285], ["N", 0.1833, 0.3887, 0.7801], ["Mg", 0.8299, 0.0411, 0.7648], ["O", 0.2753, 0.7014, 0.6019], ["Mg", 0.8615, 0.0988, 0.6688], ["O", 0.5654, 0.6672, 0.8654], ["O", 0.7483, 0.1295, 0.7121], ["N", 0.7068, 0.3107, 0.4956], ["O", 0.269, 0.9997, 0.7147], ["Mg", 0.0412, 0.0323, 0.8181], ["O", 0.4521, 0.475, 0.6409], ["N", 0.6761, 0.8698, 0.8242], ["Mg", 0.417, 0.6999, 0.5721], ["O", 0.121, 0.509, 0.7062], ["O", 0.5685, 0.8047, 0.7601], ["Mg", 0.057, 0.9567, 0.6798], ["O", 0.6931, 0.4913, 0.633], ["Si", 0.7029, 0.0079, 0.8373], ["O", 0.9537, 0.4859, 0.6159], ["O", 0.2421, 0.1956, 0.9126], ["O", 0.1835, 0.6065, 0.8237], ["N", 0.225, 0.4049, 0.941], ["N", 0.154, 0.1479, 0.796], ["O", 0.6673, 0.5373, 0.5445], ["O", 0.016, 0.28, 0.6432], ["O", 0.5418, 0.0719, 0.5657], ["Mg", 0.5556, 0.5113, 0.5935], ["Mg", 0.0603, 0.6637, 0.6968], ["O", 0.3982, 0.985, 0.8036], ["O", 0.6013, 0.4782, 0.8304], ["O", 0.1629, 0.5767, 0.4596], ["N", 0.5278, 0.7212, 0.6167], ["Mg", 0.4506, 0.3296, 0.7379], ["O", 0.8024, 0.386, 0.9492], ["Si", 0.1687, 0.7839, 0.6132], ["O", 0.3845, 0.5203, 0.8585], ["Mg", 0.594, 0.9213, 0.5379], ["O", 0.4331, 0.8802, 0.4569], ["O", 0.6932, 0.8728, 0.5844], ["O", 0.1565, 0.8774, 0.7984], ["Mg", 0.1061, 0.112, 0.9353], ["O", 0.4593, 0.61, 0.7944], ["O", 0.1397, 0.5257, 0.5517], ["O", 0.7097, 0.8051, 0.5024], ["O", 0.2353, 0.3713, 0.5129], ["Mg", 0.4648, 0.6447, 0.6705], ["O", 0.8864, 0.1439, 0.5007], ["Si", 0.9625, 0.0502, 0.5212], ["O", 0.1812, 0.1923, 0.9845], ["O", 0.8826, 0.6841, 0.5765], ["O", 0.6095, 0.0311, 0.4854], ["O", 0.3941, 0.0329, 0.6358], ["N", 0.187, 0.1343, 0.6454], ["Mg", 0.3051, 0.5331, 0.7894], ["Mg", 0.3084, 0.1597, 0.698], ["N", 0.91, 0.9269, 0.6516], ["Mg", 0.4938, 0.844, 0.8167], ["Si", 0.7019, 0.8146, 0.778], ["O", 0.1388, 0.677, 0.978], ["O", 0.1737, 0.9479, 0.943], ["Si", 0.8875, 0.6505, 0.7606], ["Mg", 0.2973, 0.3876, 0.8762], ["O", 0.3993, 0.5359, 0.5567], ["Si", 0.9061, 0.0751, 0.8854], ["O", 0.6109, 0.6143, 0.4581], ["Mg", 0.5817, 0.6357, 0.7553], ["O", 0.7753, 0.836, 0.9024], ["O", 0.5471, 0.8118, 0.9485], ["O", 0.1573, 0.0002, 0.8671], ["O", 0.3283, 0.662, 0.9292], ["O", 0.0092, 0.1586, 0.8705], ["O", 0.2516, 0.0597, 0.5768], ["O", 0.6048, 0.2812, 0.8694], ["Si", 0.6464, 0.801, 0.6256], ["Mg", 0.8148, 0.8026, 0.547], ["O", 0.8915, 0.2001, 0.7741], ["Si", 0.5013, 0.5713, 0.8393], ["Mg", 0.9079, 0.3151, 0.6017], ["Mg", 0.9174, 0.0052, 0.5973], ["Mg", 0.1754, 0.182, 0.859], ["O", 0.9916, 0.9727, 0.7627], ["N", 0.1598, 0.2819, 0.7089], ["Mg", 0.0415, 0.6737, 0.9256], ["Mg", 0.2809, 0.914, 0.8408], ["N", 0.6052, 0.1271, 0.9668], ["Si", 0.2598, 0.0283, 0.6251], ["Mg", 0.854, 0.5025, 0.9056], ["Si", 0.3848, 0.8293, 0.4979], ["Mg", 0.8712, 0.2427, 0.8311], ["O", 0.397, 0.275, 0.9672], ["O", 0.8186, 0.602, 0.8656], ["Mg", 0.0729, 0.4379, 0.6531], ["Mg", 0.6754, 0.0389, 0.6155], ["O", 0.4147, 0.2131, 0.5085], ["Mg", 0.7329, 0.2506, 0.7599], ["O", 0.5915, 0.5709, 0.7031], ["Mg", 0.7832, 0.5208, 0.8176], ["O", 0.8065, 0.3796, 0.5612], ["Mg", 0.6398, 0.1731, 0.9097], ["O", 0.3757, 0.2931, 0.5974], ["Mg", 0.4067, 0.3615, 0.5403], ["O", 0.605, 0.1617, 0.6492], ["Mg", 0.3815, 0.0758, 0.5392], ["Si", 0.1981, 0.4116, 0.7288], ["O", 0.9327, 0.5389, 0.7875], ["Si", 0.3591, 0.3684, 0.6386], ["O", 0.0553, 0.9936, 0.4898], ["Si", 0.6176, 0.161, 0.6971], ["Mg", 0.4777, 0.167, 0.6131], ["O", 0.8673, 0.8954, 0.4497], ["N", 0.8447, 0.0472, 0.8413], ["O", 0.1052, 0.8314, 0.5741], ["Mg", 0.5295, 0.9092, 0.7152], ["Mg", 0.7503, 0.5949, 0.6781], ["O", 0.1221, 0.3833, 0.8705], ["O", 0.0102, 0.1172, 0.6973], ["Mg", 0.7878, 0.8522, 0.6886], ["Mg", 0.4668, 0.7355, 0.9065], ["Mg", 0.4478, 0.8735, 0.6423], ["O", 0.7483, 0.347, 0.8087], ["Si", 0.2468, 0.2592, 0.7917], ["O", 0.5722, 0.3458, 0.5585], ["Mg", 0.6479, 0.9304, 0.9282], ["Mg", 0.7682, 0.9722, 0.4854], ["Si", 0.2683, 0.2678, 0.953], ["O", 0.6352, 0.0309, 0.8795], ["O", 0.6668, 0.0894, 0.798], ["N", 0.0017, 0.4191, 0.4922], ["Mg", 0.2733, 0.6657, 0.8716], ["O", 0.4886, 0.7888, 0.5287], ["O", 0.397, 0.2858, 0.6755], ["N", 0.1306, 0.8213, 0.7162], ["O", 0.3452, 0.2061, 0.759], ["N", 0.0133, 0.288, 0.9438], ["O", 0.6104, 0.2974, 0.713], ["O", 0.308, 0.2714, 0.8354], ["O", 0.5263, 0.0852, 0.7232], ["O", 0.7555, 0.7297, 0.6441], ["O", 0.4149, 0.4509, 0.4719], ["Si", 0.8676, 0.8707, 0.9363], ["N", 0.124, 0.777, 0.8868], ["Mg", 0.5837, 0.1876, 0.5175], ["O", 0.8769, 0.3513, 0.8792], ["O", 0.785, 0.9502, 0.9631], ["Si", 0.0673, 0.8569, 0.7604], ["Mg", 0.5004, 0.119, 0.7855], ["Si", 0.1027, 0.4048, 0.5275], ["O", 0.3504, 0.8601, 0.9905], ["O", 0.9881, 0.75, 0.7788], ["Mg", 0.2872, 0.5455, 0.5001], ["O", 0.5407, 0.2901, 0.7899], ["O", 0.8702, 0.956, 0.5381], ["O", 0.0146, 0.5141, 0.9228], ["Si", 0.2623, 0.8674, 0.6966], ["N", 0.3877, 0.8011, 0.694], ["Mg", 0.1622, 0.9505, 0.5398], ["Si", 0.6859, 0.3959, 0.5361], ["O", 0.334, 0.4559, 0.7319], ["O", 0.0517, 0.3101, 0.5595], ["Si", 0.0941, 0.2068, 0.6731], ["Si", 0.1035, 0.9122, 0.9014], ["Mg", 0.915, 0.7639, 0.6289], ["O", 0.3181, 0.9309, 0.5202], ["O", 0.2347, 0.4285, 0.6341], ["O", 0.7682, 0.8941, 0.7457], ["N", 0.9351, 0.7654, 0.9581], ["Si", 0.8788, 0.2924, 0.9233], ["N", 0.9681, 0.9698, 0.9133], ["O", 0.3092, 0.7168, 0.4922], ["Mg", 0.0418, 0.1948, 0.7515], ["O", 0.8246, 0.1355, 0.6128], ["N", 0.6204, 0.9062, 0.66]]}, "structure_after_r2scan": {"lattice_angstrom": [[11.771, 0.0, 0.0], [0.0, 11.771, 0.0], [0.0, 0.0, 33.357]], "sites_fractional": [["Al", 0.977, 0.9653, 0.4403], ["In", 0.3078, 0.291, 0.4565], ["Al", 0.0336, 0.4872, 0.4476], ["In", 0.2206, 0.7117, 0.4311], ["Al", 0.5141, 0.983, 0.4416], ["In", 0.7348, 0.2691, 0.4372], ["Al", 0.5003, 0.5154, 0.4392], ["In", 0.7397, 0.7383, 0.4394], ["As", 0.1326, 0.3545, 0.4013], ["As", 0.3982, 0.1322, 0.4046], ["As", 0.1124, 0.8729, 0.3958], ["As", 0.3853, 0.6258, 0.3912], ["As", 0.6028, 0.3835, 0.3925], ["As", 0.888, 0.1353, 0.4014], ["As", 0.6222, 0.872, 0.3928], ["As", 0.8956, 0.614, 0.4034], ["Al", 0.0059, 0.2518, 0.3545], ["In", 0.2584, 0.0085, 0.3563], ["Al", 0.9943, 0.7446, 0.3537], ["In", 0.245, 0.4909, 0.3533], ["Al", 0.4975, 0.2468, 0.3523], ["In", 0.7578, 0.0075, 0.3538], ["Al", 0.5003, 0.7525, 0.3511], ["In", 0.756, 0.5051, 0.3538], ["As", 0.1142, 0.125, 0.3088], ["As", 0.3858, 0.375, 0.3088], ["As", 0.1142, 0.625, 0.3088], ["As", 0.3858, 0.875, 0.3088], ["As", 0.6142, 0.125, 0.3088], ["As", 0.8858, 0.375, 0.3088], ["As", 0.6142, 0.625, 0.3088], ["As", 0.8858, 0.875, 0.3088], ["Al", 0.0, 0.0, 0.2647], ["In", 0.25, 0.25, 0.2647], ["Al", 0.0, 0.5, 0.2647], ["In", 0.25, 0.75, 0.2647], ["Al", 0.5, 0.0, 0.2647], ["In", 0.75, 0.25, 0.2647], ["Al", 0.5, 0.5, 0.2647], ["In", 0.75, 0.75, 0.2647], ["As", 0.1142, 0.375, 0.2205], ["As", 0.3858, 0.125, 0.2205], ["As", 0.1142, 0.875, 0.2205], ["As", 0.3858, 0.625, 0.2205], ["As", 0.6142, 0.375, 0.2205], ["As", 0.8858, 0.125, 0.2205], ["As", 0.6142, 0.875, 0.2205], ["As", 0.8858, 0.625, 0.2205], ["Al", 0.0, 0.25, 0.1764], ["In", 0.25, 0.0, 0.1764], ["Al", 0.0, 0.75, 0.1764], ["In", 0.25, 0.5, 0.1764], ["Al", 0.5, 0.25, 0.1764], ["In", 0.75, 0.0, 0.1764], ["Al", 0.5, 0.75, 0.1764], ["In", 0.75, 0.5, 0.1764], ["As", 0.1142, 0.125, 0.1323], ["As", 0.3858, 0.375, 0.1323], ["As", 0.1142, 0.625, 0.1323], ["As", 0.3858, 0.875, 0.1323], ["As", 0.6142, 0.125, 0.1323], ["As", 0.8858, 0.375, 0.1323], ["As", 0.6142, 0.625, 0.1323], ["As", 0.8858, 0.875, 0.1323], ["Al", 0.9918, 0.008, 0.0887], ["In", 0.2401, 0.2635, 0.0874], ["Al", 0.002, 0.4973, 0.0888], ["In", 0.2558, 0.7418, 0.0854], ["Al", 0.5006, 0.9978, 0.0907], ["In", 0.749, 0.2533, 0.0877], ["Al", 0.4973, 0.5008, 0.0853], ["In", 0.7446, 0.7528, 0.0866], ["As", 0.1282, 0.4064, 0.0406], ["As", 0.3859, 0.1277, 0.0506], ["As", 0.0944, 0.8695, 0.0485], ["As", 0.3979, 0.6274, 0.0356], ["As", 0.5928, 0.3554, 0.0402], ["As", 0.8975, 0.1436, 0.0395], ["As", 0.6142, 0.8895, 0.0443], ["As", 0.8796, 0.6114, 0.0444], ["Al", 0.0392, 0.2624, 0.9987], ["In", 0.2503, 0.9909, 0.0161], ["Al", 0.0031, 0.7319, 0.0017], ["In", 0.2547, 0.5398, 0.9795], ["Al", 0.4921, 0.2018, 0.9926], ["In", 0.7167, 0.0572, 0.0044], ["Al", 0.4768, 0.8041, 0.9961], ["In", 0.7624, 0.4527, 0.0066], ["Mg", 0.0574, 0.4657, 0.8163], ["Mg", 0.0001, 0.6011, 0.5834], ["Mg", 0.2487, 0.0271, 0.7697], ["Mg", 0.7848, 0.5261, 0.5929], ["O", 0.0547, 0.6947, 0.6356], ["Mg", 0.5977, 0.6647, 0.5112], ["N", 0.1863, 0.8944, 0.6429], ["Mg", 0.7054, 0.7245, 0.8625], ["Si", 0.5971, 0.3303, 0.8263], ["Mg", 0.232, 0.7864, 0.9548], ["N", 0.8774, 0.635, 0.7072], ["Si", 0.0744, 0.3897, 0.9176], ["Mg", 0.1278, 0.1883, 0.5822], ["O", 0.8094, 0.1542, 0.9143], ["Mg", 0.2411, 0.5336, 0.5907], ["O", 0.361, 0.7854, 0.858], ["Mg", 0.8701, 0.3028, 0.5136], ["N", 0.7306, 0.663, 0.7762], ["O", 0.0209, 0.0689, 0.5606], ["Mg", 0.5666, 0.4179, 0.6712], ["Mg", 0.0606, 0.7228, 0.8272], ["N", 0.1657, 0.378, 0.7801], ["Mg", 0.8122, 0.0302, 0.7663], ["O", 0.2538, 0.6991, 0.6017], ["Mg", 0.8478, 0.1107, 0.6674], ["O", 0.5472, 0.6507, 0.8682], ["O", 0.7272, 0.1216, 0.71], ["N", 0.6888, 0.307, 0.4956], ["O", 0.2444, 0.9949, 0.7132], ["Mg", 0.0218, 0.0244, 0.8173], ["O", 0.4264, 0.4705, 0.6386], ["N", 0.6546, 0.8543, 0.8227], ["Mg", 0.3943, 0.6979, 0.5707], ["O", 0.1098, 0.5017, 0.7064], ["O", 0.5499, 0.7958, 0.7569], ["Mg", 0.0281, 0.9485, 0.6815], ["O", 0.6693, 0.489, 0.633], ["Si", 0.6818, 0.993, 0.8363], ["O", 0.9349, 0.4781, 0.6155], ["O", 0.2237, 0.1828, 0.9125], ["O", 0.1626, 0.5962, 0.8233], ["N", 0.2093, 0.3944, 0.9401], ["N", 0.1354, 0.1383, 0.7953], ["O", 0.647, 0.5319, 0.5444], ["O", 0.9746, 0.2773, 0.6513], ["O", 0.5202, 0.0674, 0.5655], ["Mg", 0.5353, 0.5145, 0.5935], ["Mg", 0.0467, 0.6536, 0.697], ["O", 0.3783, 0.9704, 0.8004], ["O", 0.5776, 0.4701, 0.8263], ["O", 0.1483, 0.5738, 0.4591], ["N", 0.5054, 0.7157, 0.6156], ["Mg", 0.4336, 0.3194, 0.7383], ["O", 0.7878, 0.3772, 0.9485], ["Si", 0.1457, 0.7807, 0.6125], ["O", 0.3632, 0.509, 0.8562], ["Mg", 0.5765, 0.9182, 0.5382], ["O", 0.4213, 0.8752, 0.4554], ["O", 0.6717, 0.8681, 0.5848], ["O", 0.1366, 0.8629, 0.7973], ["Mg", 0.0927, 0.095, 0.937], ["O", 0.4394, 0.6151, 0.7958], ["O", 0.1165, 0.5233, 0.552], ["O", 0.6977, 0.7991, 0.503], ["O", 0.2166, 0.3692, 0.5132], ["Mg", 0.44, 0.6418, 0.6699], ["O", 0.8692, 0.1392, 0.5002], ["Si", 0.945, 0.0454, 0.5211], ["O", 0.167, 0.1834, 0.9847], ["O", 0.8574, 0.6795, 0.5813], ["O", 0.5945, 0.0252, 0.4857], ["O", 0.3654, 0.035, 0.6383], ["N", 0.1556, 0.1357, 0.6408], ["Mg", 0.287, 0.5247, 0.7908], ["Mg", 0.2912, 0.1529, 0.6968], ["N", 0.884, 0.9267, 0.6514], ["Mg", 0.4714, 0.8272, 0.8132], ["Si", 0.6826, 0.803, 0.7758], ["O", 0.1245, 0.6701, 0.9782], ["O", 0.1577, 0.9337, 0.941], ["Si", 0.8691, 0.6354, 0.7574], ["Mg", 0.2804, 0.3754, 0.8756], ["O", 0.3765, 0.5338, 0.5553], ["Si", 0.8874, 0.0646, 0.8837], ["O", 0.6001, 0.6104, 0.4578], ["Mg", 0.5592, 0.6261, 0.7545], ["O", 0.7597, 0.8268, 0.9022], ["O", 0.5315, 0.8034, 0.9478], ["O", 0.1392, 0.9894, 0.8656], ["O", 0.3091, 0.6549, 0.9289], ["O", 0.9874, 0.1484, 0.8664], ["O", 0.2359, 0.0508, 0.5757], ["O", 0.5843, 0.2767, 0.8693], ["Si", 0.6204, 0.799, 0.6259], ["Mg", 0.7965, 0.7985, 0.5501], ["O", 0.8719, 0.1902, 0.7737], ["Si", 0.4812, 0.5637, 0.8393], ["Mg", 0.89, 0.308, 0.6019], ["Mg", 0.9003, 0.0021, 0.5974], ["Mg", 0.1561, 0.1709, 0.8588], ["O", 0.9715, 0.9615, 0.7628], ["N", 0.1445, 0.2738, 0.7084], ["Mg", 0.0264, 0.6655, 0.926], ["Mg", 0.2614, 0.9016, 0.8388], ["N", 0.5911, 0.1182, 0.9654], ["Si", 0.2329, 0.0266, 0.6247], ["Mg", 0.8385, 0.4938, 0.9037], ["Si", 0.3703, 0.8262, 0.4962], ["Mg", 0.8552, 0.235, 0.8306], ["O", 0.3817, 0.2639, 0.966], ["O", 0.7996, 0.5933, 0.8637], ["Mg", 0.0475, 0.4316, 0.6551], ["Mg", 0.6563, 0.0383, 0.6146], ["O", 0.3952, 0.2095, 0.5075], ["Mg", 0.7113, 0.2386, 0.7601], ["O", 0.5642, 0.5634, 0.7023], ["Mg", 0.7633, 0.5136, 0.8154], ["O", 0.7867, 0.3742, 0.5616], ["Mg", 0.6223, 0.1638, 0.9078], ["O", 0.3495, 0.2873, 0.5957], ["Mg", 0.3865, 0.3579, 0.5402], ["O", 0.5845, 0.1604, 0.6478], ["Mg", 0.364, 0.0711, 0.5378], ["Si", 0.1835, 0.4022, 0.7291], ["O", 0.9134, 0.5269, 0.7864], ["Si", 0.3343, 0.363, 0.6372], ["O", 0.038, 0.9887, 0.4896], ["Si", 0.5968, 0.156, 0.6958], ["Mg", 0.4533, 0.163, 0.6136], ["O", 0.8531, 0.8931, 0.4485], ["N", 0.8234, 0.0323, 0.8404], ["O", 0.0852, 0.8249, 0.5723], ["Mg", 0.4987, 0.9042, 0.7144], ["Mg", 0.7248, 0.5911, 0.6793], ["O", 0.1056, 0.3721, 0.8699], ["O", 0.9947, 0.1084, 0.6987], ["Mg", 0.7488, 0.8763, 0.6861], ["Mg", 0.4471, 0.728, 0.9063], ["Mg", 0.4215, 0.8726, 0.641], ["O", 0.7291, 0.3375, 0.8088], ["Si", 0.229, 0.2484, 0.7916], ["O", 0.5518, 0.3397, 0.5578], ["Mg", 0.6324, 0.9231, 0.9282], ["Mg", 0.7527, 0.9626, 0.4857], ["Si", 0.2525, 0.2573, 0.9522], ["O", 0.6144, 0.0191, 0.8784], ["O", 0.6461, 0.0745, 0.797], ["N", 0.9843, 0.4148, 0.4916], ["Mg", 0.2504, 0.6584, 0.8713], ["O", 0.4722, 0.7864, 0.5279], ["O", 0.3768, 0.2804, 0.6735], ["N", 0.1081, 0.8139, 0.7152], ["O", 0.3271, 0.1964, 0.7586], ["N", 0.9978, 0.2784, 0.9432], ["O", 0.5907, 0.2915, 0.7121], ["O", 0.2912, 0.2587, 0.8351], ["O", 0.504, 0.0815, 0.7215], ["O", 0.7254, 0.7328, 0.6489], ["O", 0.3998, 0.4469, 0.4708], ["Si", 0.8525, 0.8632, 0.9358], ["N", 0.1021, 0.7658, 0.8845], ["Mg", 0.5647, 0.1859, 0.5175], ["O", 0.8624, 0.3426, 0.8785], ["O", 0.7706, 0.945, 0.962], ["Si", 0.0461, 0.8457, 0.7598], ["Mg", 0.4801, 0.107, 0.7845], ["Si", 0.0834, 0.4027, 0.5277], ["O", 0.3407, 0.8591, 0.9908], ["O", 0.9667, 0.7374, 0.7765], ["Mg", 0.2725, 0.5418, 0.4998], ["O", 0.5249, 0.2767, 0.7892], ["O", 0.8526, 0.9514, 0.5382], ["O", 0.0, 0.5055, 0.9217], ["Si", 0.2372, 0.8629, 0.6951], ["N", 0.3622, 0.7963, 0.6924], ["Mg", 0.1446, 0.943, 0.5384], ["Si", 0.6663, 0.3908, 0.5364], ["O", 0.3196, 0.4462, 0.7332], ["O", 0.0328, 0.3064, 0.5597], ["Si", 0.0714, 0.202, 0.6735], ["Si", 0.0859, 0.9007, 0.8998], ["Mg", 0.8882, 0.7535, 0.6363], ["O", 0.3007, 0.9277, 0.5175], ["O", 0.2094, 0.422, 0.6331], ["O", 0.7498, 0.886, 0.7449], ["N", 0.9208, 0.7596, 0.9585], ["Si", 0.8634, 0.2835, 0.9225], ["N", 0.9523, 0.9621, 0.9123], ["O", 0.295, 0.7133, 0.491], ["Mg", 0.024, 0.19, 0.7516], ["O", 0.8068, 0.1346, 0.6107], ["N", 0.5896, 0.9087, 0.6583]]}, "definitions": "The barrier for holes is the channel's valence edge less the insulator's, and that for electrons is the insulator's conduction edge less the channel's. By our own rule, the glass's valence edge passes over one filled level for every 20 anions, which in oxides usually puts it 0.2 to 0.7 eV under the highest, and with nitrogen can put it further. Its conduction edge passes over up to as many empty levels that are spread over fewer than ten atoms.", "run_times": ["r²SCAN and HSE06 on the channel's crystal in our DFT code (8 atoms): 322 s on 16 vCPUs (Intel Xeon).", "melt, quench and vibrations of the glass with PET-MAD, 6 runs (131 atoms): 1,173 to 3,138 s each on 4 vCPUs (AMD EPYC, Intel Xeon).", "r²SCAN relaxation of the glass in our DFT code, 6 runs (131 atoms): 105 to 505 s each on 16 vCPUs (AMD EPYC, Intel Xeon).", "levels of the glass in our DFT code, once with HSE06 and twice with dielectric-dependent PBE0, 6 runs (131 atoms): 278 to 562 s each on 16 vCPUs (AMD EPYC, Intel Xeon).", "melt and quench of the insulator on the channel with PET-MAD, 10 runs (280 atoms): 535 to 1,618 s each on 16 vCPUs (AMD EPYC, Intel Xeon).", "r²SCAN relaxation of the stack in our DFT code, 10 runs (280 atoms): 223 to 1,150 s each on 16 vCPUs (AMD EPYC, Intel Xeon)."]}